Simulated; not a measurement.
{"formula": "Ca2Pd2Al", "space_group": "Immm", "property": "Bader charges", "method": {"name": "r²SCAN, with Bader's analysis of the density", "program": "our DFT code", "known_error": "In our tests on over 100 crystals, our DFT code's and VASP's mean charges of an element differed by 0.01 e in the median, and by about 0.3 e at most, in perchlorates, where our DFT code's match a calculation with all the electrons."}, "notes": ["A Bader charge is not an oxidation state: in a salt it's usually smaller, and in an alloy it also counts how the atoms share the space.", "Our own script averages the atoms' charges, and gives any maximum of the density on a bond between two like atoms of a non-metal or metalloid to those atoms.", "Electrons between the atoms, as in an electride, count as an atom's unless the density has a maximum there."], "values": {"mean_charges_e": {"Ca": 1.36, "Pd": -1.83, "Al": 0.94}, "mean_basin_volumes_Å3": {"Ca": 14.7, "Pd": 31.4, "Al": 16.6}}, "structure": {"cell": {"a": 4.142, "b": 5.758, "c": 9.119}, "sites": [["Ca", "4i", 0, 0, 0.3042], ["Pd", "4g", 0, 0.2488, 0], ["Al", "2b", 0, 0.5, 0.5]], "relaxed_in": "r²SCAN", "starting_structure": "a calculated one from the Alexandria database"}, "ground_state": {"method": "r²SCAN", "program": "our DFT code", "energy_above_hull_meV_per_atom": 12, "magnetic_order": "none"}, "notes_on_the_results": {"notes": ["The remaining notes are on the crystal's structure and ground state.", "The crystal lies 12 meV per atom above another structure of this formula, one from the Materials Project in space group C2/c."]}, "run_times": {"this_property": ["Our DFT code, r²SCAN single point with Bader charges (5 atoms, 864 k-points): 14 s on 4 vCPUs (AMD EPYC)."]}}